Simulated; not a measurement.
{"formula": "Li2CrTiO4", "space_group": "Pnma", "property": "a calculation that gave no result", "of": {"calculation": "the spins' linear response", "settings": {"transition": "Curie", "functional": "r2SCAN"}}, "method": {"name": "the spins' linear response, for the crystal as relaxed in r²SCAN+U (U = 1 eV on Cr and 1.4 eV on Ti)", "program": "dft"}, "notes": ["The remaining notes are on the crystal's structure and ground state.", "In our tests on oxides, the gap in r²SCAN with a U missed measured ones by 0.5 eV on average, and was about as often too wide as too narrow.", "r²SCAN+U can choose the wrong magnetic order, or give one to a crystal that really has none.", "With a U, an order of the d orbitals can distort a crystal far more than it really does."], "caution": "The crystal's structure or ground state is in some doubt; see the notes after the results.", "structure": {"cell": {"a": 5.882, "b": 5.93, "c": 8.338}, "sites": [["Li", "4a", 0, 0, 0], ["Li", "4c", 0.2469, 0.25, 0.2436], ["Cr", "4c", 0.2515, 0.25, 0.7549], ["Ti", "4b", 0, 0, 0.5], ["O", "4c", 0.231, 0.25, 0.5103], ["O", "4c", 0.2561, 0.25, 0.9928], ["O", "8d", 0.0016, 0.0194, 0.7472]], "relaxed_in": "r²SCAN+U (U = 1 eV on Cr and 1.4 eV on Ti)", "starting_structure": "a calculated one from the Materials Project"}, "ground_state": {"method": "r²SCAN+U", "program": "dft", "energy_above_hull_meV_per_atom": 37, "magnetic_order": "ferrimagnetic"}, "notes_on_the_results": {"notes": ["The calculation in r²SCAN gave no ordering temperature. The response leaves out the U with which the crystal was relaxed. In this calculation its electrons settled in a metallic state, which is probably not their lowest, so there are no values.", "The remaining notes are on the crystal's structure and ground state.", "The crystal's relaxation began in space group Imma with 16 atoms in the primitive cell, and didn't keep that symmetry.", "The lowest calculated mixture of competing phases rests on the fitted energy of Cr, with which that metal's compounds are usually off by 0.1 eV for each of its atoms, and seldom by over 0.3. Alloys and other metal-rich compounds of Cr are left out in r²SCAN+U, and one of them might lower the mixture.", "In rougher runs, whose k-points may differ, another magnetic order lies only 1.9 meV per Cr or Ti atom above the one that is given, and has a gap in r²SCAN+U that is about 0.5 eV wider."]}, "run_times": {"this_calculation": ["r²SCAN single point (64 atoms, 32 k-points, spin-polarised, light settings): 32 s on 16 vCPUs (AMD EPYC)."]}}